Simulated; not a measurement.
{"formula": "CsH3PO3F", "space_group": "P2_1/c", "property": "band gap under pressure", "method": {"name": "r²SCAN+rVV10, from cells of slightly less and more volume with the shape and atoms relaxed, at 0 K", "program": "dft", "known_error": "In our tests of r²SCAN on nine mostly stiff crystals without moments, the gap's dE/d ln V was on average 1.0 eV from the measured one and its dE/dP 7 meV per GPa, though a soft crystal's error per GPa can be many times that."}, "notes": ["The remaining notes are on the crystal's structure and ground state.", "The gap in r²SCAN+rVV10 is typically 20 to 30% too narrow, by our tests."], "values": {"gap_slope_with_pressure_meV_per_GPa": null, "gap_slope_with_log_volume_eV": null, "least_direct_gap_slope_with_log_volume_eV": -3.77, "hydrostatic_bulk_modulus_GPa": 21.0}, "structure": {"cell": {"a": 5.521, "b": 4.825, "c": 18.029, "beta": 91.04}, "sites": [["Cs", "4e", 0.2195, 0.1689, 0.4146], ["H", "4e", 0.1688, 0.0756, 0.2271], ["H", "4e", 0.2493, 0.5317, 0.5551], ["H", "4e", 0.3214, 0.5964, 0.2422], ["P", "4e", 0.2979, 0.2256, 0.1739], ["O", "4e", 0.183, 0.1756, 0.0981], ["O", "4e", 0.2451, 0.5394, 0.1924], ["O", "4e", 0.4363, 0.6578, 0.3179], ["F", "4e", 0.2854, 0.6917, 0.5182]], "relaxed_in": "r²SCAN+rVV10", "starting_structure": "a measured one from the Crystallography Open Database"}, "ground_state": {"method": "r²SCAN+rVV10", "program": "dft", "energy_above_hull_meV_per_atom": 8, "band_gap_eV": 7.35, "magnetic_order": "none"}, "notes_on_the_results": {"notes": ["With 2% less and more volume (steps of 0.02 in ln V), and the shape and atoms relaxed, the pressure changes by +0.45 and −0.39 GPa, which is a bulk modulus of 21.0 GPa. Each 1% of volume changes a by 0.40%, b by 0.23% and c by 0.38%, and the angles too.", "The r²SCAN+rVV10 gap changes by +16 meV when squeezed and by −61 meV when stretched. Those make no single slope, as the bottom of the conduction bands moves to another k-point when stretched. The squeezed side alone gives a dE/d ln V of −0.78 eV and the stretched side −3.06, and neither counts as a result.", "The least direct gap changes by +74 meV when squeezed and by −77 meV when stretched, so its dE/d ln V is −3.77 eV and its dE/dP is 179.2 meV per GPa."]}, "run_times": {"this_property": ["r²SCAN+rVV10 relaxation in a fixed cell, 9 runs (36 atoms, 84 k-points): from 17 s (1 step) to 58 s (9 steps) on 16 vCPUs (AMD EPYC), summing to 5.1 min.", "r²SCAN+rVV10 single point with band energies, 3 runs (36 atoms, bands at 39 k-points): from 11 s (18 k-points) to 15 s (24 k-points) on 16 vCPUs (AMD EPYC), summing to 39 s.", "Together these used 92 vCPU-minutes."]}}